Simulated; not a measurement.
{"material": "P-6m2 MoP(10-11) on Pm-3m SrMg(100)", "family": "joints between two conductors", "design": {"substrate": "SrMg", "film": "MoP", "fit": 1}, "method": "One abrupt interface between two stoichiometric slabs in vacuum, at 0 K, with the film strained to the substrate. Indices are on the axes of each space group's standard setting. Each crystal was relaxed beforehand in r²SCAN+rVV10 in VASP. The learned potential PET-MAD ranked its faces and endings, and with D3 chose the arrangement, and but for magnetic metals and some other magnets set the film's thinning and inner displacements and each slab's far face, which DFT holds as they are. r²SCAN+rVV10 in our DFT code (PAW, 480 eV, dipole correction) relaxed up to 6 Å on each side of the interface, and the same atoms of each slab alone, for up to three pairs of endings. The values are those of the pair with the highest work of separation less the cost of its two cuts, which is the potential's less what the bare slabs gain in DFT.", "check_against_measurements": {"summary": "The works were compared with published values for 30 pairs. The 6 pairs of solid elements, whose values rest on estimated surface energies, were 0.27 J/m² off (root mean square), but the 24 of a metal on a carbide, nitride or boride, mostly measured as liquid drops and then raised by 28% (the median by which the solid metals' calculated surface energies exceed their liquids' measured surface tensions), were 1.3 J/m² too high on average, and their differences hardly beat predicting none (1.15 against 1.26 J/m²). The work functions of 41 faces, nearly all of elements, were 0.31 eV off, and 0.11 eV too low on average. Works between other compounds, and the distance, are unchecked. About a fifth of the library was added after this comparison: most of its magnets, ordered alloys and semimetals, every crystal of over 24 atoms, and those with Pr, Nd or a noble gas.", "properties": {"work of separation": {"bar": "missed, with an error in a change of 1.18 J/m², against a bar of 0.45 and 1.44 for predicting no change", "least_change_taken_as_resolved": "1.45 J/m²"}, "contact potential": {"bar": "missed, with an error in a change of 0.41 eV, against a bar of 0.30 and 0.82 for predicting no change", "least_change_taken_as_resolved": "0.45 eV"}}}, "warnings": ["Nothing tests how far the two crystals would react in time, or whether this interface could be grown. Other faces, endings or oxygen contents can give very different values."], "caution": "Some of these results are doubtful; see the notes after them.", "substrate": {"formula": "SrMg", "space_group": "Pm-3m", "lattice_lengths_A": [4.179, 4.179, 4.179], "face": "(100)", "cells_in_the_ending": 1, "outer_planes_before_relaxing": "Mg, Sr at 2.1 Å", "on_the_relaxed_bare_face": "each element's outermost atom lies at a depth of 0.0 Å for Mg and 1.9 Å for Sr", "bare_work_function_eV": 3.39}, "film": {"formula": "MoP", "space_group": "P-6m2", "lattice_lengths_A": [3.229, 3.229, 3.18], "face": "(10-11)", "cells_in_the_ending": 1, "outer_planes_before_relaxing": "Mo, P at 0.4 Å, Mo at 2.1 Å, P at 2.5 Å", "on_the_relaxed_bare_face": "each element's outermost atom lies at a depth of 0.0 Å for Mo and 0.1 Å for P", "note": "The lattice lengths are the unstrained crystal's, and the bare levels the strained film's.", "bare_work_function_eV": 4.22}, "fit": "5 cells of MoP(10-11) on 4 of SrMg(100), with [10-1-2] along [010], in 69.9 Å² and 84 atoms; the film is strained by +3.5% and −1.3% in the plane and −0.4% along its normal", "values": {"work_of_separation_J_per_m2": 2.56, "shortest_distance_across_A": 2.48, "contact_potential_eV": 0.83}, "standard_errors": {}, "definitions": {"work_of_separation_J_per_m2": "The energy to part the interface into two relaxed slabs, with the film still strained.", "shortest_distance_across_A": "The shortest distance between an atom of the substrate and one of the film.", "contact_potential_eV": "The film's work function less the substrate's, on the bare faces that join."}, "search": ["the learned potential PET-MAD, with D3's dispersion, relaxed 32 placings of 2 pairs of endings, and has a work of separation of 2.64 J/m² for this one", "SrMg ends, before relaxing and in one cell of its face, in Mg, Sr at 2.1 Å", "MoP ends, before relaxing and in one cell of its face, in Mo, P at 0.4 Å, Mo at 2.1 Å, P at 2.5 Å"], "other_endings": ["in the same DFT with SrMg ending in Sr, Mg at 2.1 Å, which ranks 0.65 J/m² behind: contact potential +1.44 eV and work of separation 1.94 J/m², with a bare work function of 2.78 eV for SrMg and P–Sr nearest across (its joined cell's furthest atom, of P, moved 0.33 Å)"], "bonding": "shortest distance across 2.48 Å (P–Mg, the film's atom first); contacts within 1.17 times their covalent radii and 0.7 Å of both atoms' shortest: P–Mg 11.5 per nm² at 2.48–2.70 Å, Mo–Mg 17.2 per nm² at 2.76–3.23 Å, Mo–Sr 1.4 per nm² at 3.08 Å", "structure": {"cell_A": [[-8.358, 0.0, 0.0], [-4.179, -8.358, 0.0], [0.0, 0.0, 35.84]], "symbols": "Sr Mg Sr Mg Sr Mg Sr Mg Sr Mg Sr Mg Sr Mg Sr Mg Sr Mg Sr Mg Sr Mg Sr Mg P Mo P Mo P Mo P Mo P Mo P Mo P Mo P Mo P Mo P Mo P Mo P Mo P Mo P Mo P Mo P Mo P Mo P Mo P Mo P Mo P Mo P Mo P Mo P Mo P Mo P Mo P Mo P Mo P Mo P Mo", "substrate_atoms": 24, "positions_from_the_learned_potential_A": [[-8.36, -4.17, 6.69], [-6.27, -2.09, 8.76], [-8.36, -4.18, 10.82], [-6.15, -1.92, 12.95], [-8.35, -4.06, 14.69], [-6.21, -3.21, 16.9], [-4.18, -4.17, 6.69], [-2.09, -2.09, 8.76], [-4.18, -4.18, 10.82], [-2.29, -1.71, 13.22], [-4.17, -4.32, 14.68], [-2.12, -1.85, 16.66], [-8.36, -8.35, 6.69], [-6.27, -6.27, 8.76], [-4.18, -0.0, 10.82], [-6.49, -6.68, 13.25], [-4.8, -0.01, 15.69], [-6.29, -6.52, 16.66], [-4.18, -8.35, 6.69], [-10.45, -6.27, 8.76], [-0.0, -0.0, 10.82], [-10.32, -6.45, 12.96], [-8.19, -0.01, 15.27], [-10.39, -5.17, 16.9], [-4.87, -3.35, 29.15], [-7.29, -3.35, 28.64], [-6.67, -5.02, 27.03], [-4.88, -3.35, 26.66], [-4.28, -5.02, 24.94], [-6.69, -5.03, 24.58], [-6.09, -3.35, 22.84], [-4.31, -5.02, 22.5], [-7.88, -5.03, 20.78], [-6.11, -3.35, 20.41], [-5.39, -5.03, 18.59], [-3.66, -6.74, 18.44], [-9.05, -1.68, 29.15], [-3.11, -1.68, 28.64], [-2.49, -3.35, 27.03], [-9.06, -1.68, 26.66], [-8.46, -3.35, 24.94], [-2.51, -3.35, 24.58], [-1.91, -1.68, 22.85], [-8.49, -3.36, 22.5], [-3.7, -3.35, 20.78], [-1.92, -1.69, 20.42], [-9.57, -3.34, 18.58], [-7.85, -5.04, 18.45], [-4.87, -0.01, 29.15], [-7.29, -0.01, 28.64], [-6.67, -1.68, 27.03], [-4.88, -0.01, 26.66], [-4.28, -1.68, 24.94], [-6.69, -1.68, 24.58], [-6.09, -0.01, 22.86], [-4.32, -1.68, 22.51], [-7.88, -1.68, 20.77], [-6.1, -0.01, 20.43], [-5.4, -1.59, 18.59], [-3.67, -3.33, 18.45], [-4.87, -6.7, 29.15], [-7.29, -6.7, 28.64], [-2.49, -0.01, 27.03], [-4.88, -6.7, 26.66], [-0.1, -0.01, 24.94], [-2.51, -0.01, 24.58], [-6.08, -6.69, 22.85], [-0.13, -0.01, 22.5], [-3.68, -0.01, 20.82], [-6.1, -6.68, 20.43], [-1.22, -0.01, 18.43], [-7.84, -1.64, 18.44], [-9.05, -5.02, 29.15], [-3.11, -5.02, 28.64], [-10.85, -6.7, 27.03], [-9.06, -5.03, 26.66], [-8.46, -6.7, 24.94], [-10.87, -6.7, 24.58], [-10.27, -5.02, 22.84], [-8.49, -6.7, 22.51], [-3.7, -6.69, 20.77], [-10.29, -5.03, 20.41], [-9.58, -6.78, 18.59], [-3.61, -0.01, 18.51]], "relaxed_positions_A": [[-8.36, -4.17, 6.69], [-6.27, -2.09, 8.76], [-8.36, -4.18, 10.82], [-6.07, -1.88, 12.95], [-8.36, -3.97, 14.65], [-6.19, -3.21, 16.88], [-4.18, -4.17, 6.69], [-2.09, -2.09, 8.76], [-4.18, -4.18, 10.82], [-2.4, -1.72, 13.23], [-4.2, -4.42, 14.66], [-2.14, -1.86, 16.64], [-8.36, -8.35, 6.69], [-6.27, -6.27, 8.76], [-4.18, -0.0, 10.82], [-6.62, -6.72, 13.27], [-4.9, -0.03, 15.76], [-6.33, -6.52, 16.64], [-4.18, -8.35, 6.69], [-10.45, -6.27, 8.76], [-0.0, -0.0, 10.82], [-10.24, -6.46, 12.97], [-8.26, -0.01, 15.19], [-10.36, -5.17, 16.87], [-4.83, -3.34, 29.17], [-7.25, -3.34, 28.66], [-6.64, -5.02, 27.05], [-4.84, -3.34, 26.68], [-4.25, -5.02, 24.97], [-6.65, -5.02, 24.6], [-6.06, -3.35, 22.87], [-4.28, -5.02, 22.52], [-7.82, -5.03, 20.82], [-6.07, -3.35, 20.43], [-5.38, -5.03, 18.57], [-3.66, -6.74, 18.44], [-9.01, -1.67, 29.17], [-3.07, -1.67, 28.66], [-2.46, -3.34, 27.05], [-9.02, -1.67, 26.68], [-8.43, -3.34, 24.97], [-2.47, -3.35, 24.6], [-1.87, -1.68, 22.87], [-8.46, -3.35, 22.52], [-3.64, -3.35, 20.82], [-1.88, -1.69, 20.45], [-9.55, -3.35, 18.57], [-7.83, -5.05, 18.47], [-4.83, -0.0, 29.17], [-7.25, 0.0, 28.66], [-6.64, -1.67, 27.05], [-4.84, -0.0, 26.68], [-4.25, -1.67, 24.97], [-6.65, -1.67, 24.6], [-6.06, -0.01, 22.88], [-4.28, -1.68, 22.54], [-7.83, -1.68, 20.8], [-6.06, -0.01, 20.46], [-5.38, -1.59, 18.59], [-3.65, -3.33, 18.47], [-4.83, -6.69, 29.17], [-7.25, -6.69, 28.66], [-2.46, -0.0, 27.05], [-4.84, -6.69, 26.68], [-0.07, -0.0, 24.97], [-2.47, -0.0, 24.6], [-6.05, -6.69, 22.87], [-0.1, -0.01, 22.52], [-3.61, -0.01, 20.86], [-6.06, -6.68, 20.45], [-1.19, -0.01, 18.36], [-7.84, -1.63, 18.44], [-9.01, -5.02, 29.17], [-3.07, -5.01, 28.66], [-10.82, -6.69, 27.05], [-9.02, -5.02, 26.68], [-8.43, -6.69, 24.97], [-10.83, -6.69, 24.6], [-10.23, -5.02, 22.87], [-8.46, -6.69, 22.54], [-3.65, -6.7, 20.79], [-10.25, -5.03, 20.43], [-9.56, -6.78, 18.59], [-3.59, -0.01, 18.55]], "largest_force_eV_per_A": 0.027}, "notes_on_the_results": {"warnings": ["In the joined cell, through much of the slab of SrMg, some distances between neighbours have changed by about 0.6 Å beyond any strain, so it may no longer have the structure that is named."]}, "run_times": ["structure search with the learned potential PET-MAD and D3 (84 atoms): 112 s on 16 vCPUs (AMD EPYC).", "r²SCAN+rVV10 relaxation of a slab in our DFT code, 3 runs (24 to 84 atoms): 33 to 352 s each on 16 vCPUs (AMD EPYC).", "r²SCAN+rVV10 single point of a slab in our DFT code, 3 runs (24 to 84 atoms): 31 to 298 s each on 16 vCPUs (AMD EPYC).", "r²SCAN+rVV10 relaxation of a slab in our DFT code, 2 runs (60 to 84 atoms): 44 to 129 s each on 16 vCPUs (AMD EPYC).", "r²SCAN+rVV10 single point of a slab in our DFT code, 2 runs (60 to 84 atoms): 25 to 142 s each on 16 vCPUs (AMD EPYC, Intel Xeon)."]}